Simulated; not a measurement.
{"property": "formation energy and charge levels of a defect in a 2D semiconductor or insulator", "host": "monolayer MoSe₂ (2H)", "formula": "MoSe2", "defect": "H on a site of Se", "symbol": "H_Se", "series": ["Atoms on a site of Se, in monolayer MoSe₂, with what is put in changing", "Monolayers with H on the site of an anion, with the host changing"], "method": "Plane-wave PAW DFT in our DFT code, on a free-standing monolayer that repeats only in its plane, with no symmetry and no vibrations. r²SCAN+rVV10 made 76 rough relaxations in a cell of 48 sites at one k-point, from different sites, remade bonds, random moves and net spins, and from the lowest neutral shapes among 120 relaxations in the learned potential PET-MAD and in another. r²SCAN+rVV10 relaxed the lowest few at each charge in the main cell of 108 sites at Γ, and HSE06, which has no dispersion here, relaxed the lowest few of those, and each charge's shape at the next. r²SCAN+rVV10 also tried HSE06's lowest. rev-vdW-DF2 relaxed only r²SCAN+rVV10's lowest, or failing that HSE06's. Each of these three functionals has its own lattice, which is held. Forces were brought under 0.025 eV/Å. The charges from −2 to +2 were tried. The screened hybrid is a single point on HSE06's structure. It is r²SCAN with a share of exact exchange that follows the sheet's calculated screening, from 6% at short range to 100% at long range. Spin–orbit coupling is only in the values that name it, which are single points with any moment along the normal. Each listed charge's lowest state in the main cell was tested by our DFT code's search for lower electronic states. A charged cell is corrected to a lone defect by our own form of the dielectric-slab correction (after Komsa and others, Phys. Rev. X 4, 031044), with r²SCAN+rVV10's static polarisabilities and the far atoms' potentials.", "lab_check_and_known_error": "This kind missed its lab check for levels, sites and ionisation energies, and passed it for the type of doping. The levels were measured by tunnelling in Mo and W dichalcogenides on substrates, while these sheets are free, and are themselves uncertain by 0.1 to 0.35 eV. With spin–orbit shifts added, HSE06's one-electron levels missed 21 measured depths by 0.30 eV on average (14% of the gap, against a mark of 10%), mostly by being shallower, and ordered 87% of clearly different pairs rightly. Its charge transition levels missed 12 by 0.29 eV (15%), the screened hybrid's by 0.27 (14%), and both ordered only 55% rightly. HSE06 had the measured type of doping in 24 of 26 cases, and the site, shape or spin in 10 of 14, some of them measured on thicker crystals, and two hosts' ionisation energies missed by 3% on average. Before doubtful measurements were set aside those were 25 of 29, 10 of 15 and, for three hosts, 6%. No formation energy was checked against a measurement. In r²SCAN+rVV10, and mostly in Mo and W dichalcogenides, a cell about twice as large moved formation energies and levels by 0.02 eV on average (under 1% of the mean energy or gap), though a shallow carrier's can move by 0.2. In that functional VASP repeated 49 formation energies to 0.02 eV on average (0.7% of their mean size), and 99 levels to under 0.01 eV (0.3% of the gap). In 59 cases from across this kind, a search with three times the starts found an HSE06 state that was over 0.1 eV lower (4% of a typical gap) at 10 of 195 charges, by up to 0.85 eV, though at none in a Mo or W dichalcogenide.", "definitions": "A defect counts as named while its guests stay near their sites and no other atom leaves its own by most of a bond. Other defects of the same atoms, such as swaps, weren't searched in full. Charge transition levels are thermodynamic, between the lowest shapes and spins found at each charge, and include the weakly screened energy of charging a sheet in vacuum. Of the band gaps, only the screened hybrid's and G₀W₀'s have that energy too, so a level just beyond another method's edge (a negative depth) can be inside a free sheet's gap. The screened hybrid's depths can be a few tenths of an eV too large, as its gap is mostly wider than G₀W₀'s and lacks spin–orbit coupling. A substrate or a dielectric would narrow the gap, and make donors and acceptors shallower. A carrier spreads over the cell if its mean weight on the outer half of the atoms is over 60% of that on all. A charge that is only such a carrier isn't counted, and a method that doesn't hold a charge has no value for its levels. A defect that is positive at mid-gap acts as a donor, and one that is negative as an acceptor, while a neutral one may still be a deep trap. There two charges are given where a level lies within 0.1 eV, and a neutral defect's spread carrier counts as given up. The screening length is 2π times the in-plane polarisability. One-electron levels are Kohn–Sham eigenvalues above that method's valence band, aligned by the far atoms with no charge correction. They're among the ten bands on either side of the last filled one, less those that spread over the cell. Without spin or spin–orbit coupling each holds two electrons. HSE06's solid reservoirs have r²SCAN+rVV10's cells, which are scaled to its own minimum unless they hold layers, chains or molecules. In a limit that is rich in one of the host's elements, the monolayer sets the other's, and no further compound is considered. A method in which the monolayer is unstable against its elements has no such limits. Heights count from the bent sheet, and nearest atoms are in Å from the defect's middle, with z along the normal. Moments are Hirshfeld's. A small v is a vacancy.", "notes": ["At the charge +2, r²SCAN+rVV10 didn't hold a further hole at the defect.", "In HSE06 the level to the charge -2 lies well inside the conduction band, and isn't listed."], "host_values": {"lattice_constants_Å": {"HSE06": [3.281], "r²SCAN+rVV10": [3.304], "rev-vdW-DF2": [3.304]}, "bonds_in_HSE06_Å": {"Mo–Se": [2.51]}, "band_gap_eV": {"HSE06": 1.98, "screened hybrid": 2.44, "r²SCAN+rVV10": 1.57, "rev-vdW-DF2": 1.49, "r²SCAN+rVV10 with spin–orbit coupling": 1.46, "G₀W₀ from r²SCAN, on HSE06's structure": 2.18}, "valence_band_from_the_vacuum_eV": {"HSE06": -5.72, "screened hybrid": -5.99, "r²SCAN+rVV10": -5.58, "rev-vdW-DF2": -5.53, "r²SCAN+rVV10 with spin–orbit coupling": -5.48}, "static_screening_length_in_r²SCAN+rVV10_Å": 49.5, "carriers_trapped_by_the_perfect_sheet": {"about": "In the same cells and methods, the sheet with no defect was searched for a pair of holes or of electrons that traps itself, from joined atoms and broken bonds, and in HSE06 for a single carrier, from a few distortions. A positive depth means that they are lower trapped than in the band, and a negative one that the state is metastable. No barrier to trapping was calculated, and none of this was checked against a measurement.", "states": [{"carriers": "an electron", "structure_in_HSE06": "No bond is made or broken. The largest moment is 0.53 μB, on Mo.", "transition": "(0/-1)", "below_the_conduction_band_eV": {"HSE06": -0.29, "screened hybrid": -0.07}}]}, "formation_energy_eV_per_formula_unit": {"HSE06": -2.31, "r²SCAN+rVV10": -2.05, "rev-vdW-DF2": -1.85}}, "formation_energy_when_neutral_eV": {"from H₂ gas and solid Se (P3_121)": {"HSE06": 2.37, "r²SCAN+rVV10": 2.4, "rev-vdW-DF2": 2.34}, "on the two limits": "They are lower bounds, since a guest's own compounds with the host's elements may form first, which can raise them by several eV.", "Mo-rich, with H from H₂ gas": {"HSE06": 1.21, "r²SCAN+rVV10": 1.38, "rev-vdW-DF2": 1.42}, "Se-rich, with H from H₂ gas": {"HSE06": 2.37, "r²SCAN+rVV10": 2.4, "rev-vdW-DF2": 2.34}}, "charge_with_the_Fermi_level_at_mid_gap": {"HSE06": "0", "screened hybrid": "0", "r²SCAN+rVV10": "0", "rev-vdW-DF2": "0"}, "charges_stable_within_the_gap": {"HSE06": [1, 0, -1], "screened hybrid": [1, 0, -1]}, "charge_transition_levels": [{"transition": "(+1/0)", "from_the_vacuum_eV": {"HSE06": -5.23, "screened hybrid": -5.22, "r²SCAN+rVV10": -5.24, "rev-vdW-DF2": -5.19, "r²SCAN+rVV10 with spin–orbit coupling": -5.23}, "above_the_valence_band_eV": {"HSE06": 0.49, "screened hybrid": 0.77, "r²SCAN+rVV10": 0.34, "rev-vdW-DF2": 0.34, "r²SCAN+rVV10 with spin–orbit coupling": 0.25}, "below_the_conduction_band_eV": {"HSE06": 1.49, "screened hybrid": 1.67, "r²SCAN+rVV10": 1.23, "rev-vdW-DF2": 1.15, "r²SCAN+rVV10 with spin–orbit coupling": 1.21}}, {"transition": "(0/-1)", "from_the_vacuum_eV": {"HSE06": -4.38, "screened hybrid": -4.37, "r²SCAN+rVV10": -4.37, "rev-vdW-DF2": -4.28, "r²SCAN+rVV10 with spin–orbit coupling": -4.36}, "above_the_valence_band_eV": {"HSE06": 1.34, "screened hybrid": 1.61, "r²SCAN+rVV10": 1.21, "rev-vdW-DF2": 1.26, "r²SCAN+rVV10 with spin–orbit coupling": 1.12}, "below_the_conduction_band_eV": {"HSE06": 0.63, "screened hybrid": 0.82, "r²SCAN+rVV10": 0.36, "rev-vdW-DF2": 0.24, "r²SCAN+rVV10 with spin–orbit coupling": 0.35}}], "agreement_of_the_methods": "HSE06, r²SCAN+rVV10 and rev-vdW-DF2 agree on the sign of the formation energy from the elements, and span 0.06 eV, or 3% of the largest. HSE06, screened hybrid, r²SCAN+rVV10 and rev-vdW-DF2 agree on its charge at mid-gap. From the vacuum, the 4 functionals' (+1/0) levels span 0.05 eV, or 3% of HSE06's gap. From the vacuum, the 4 functionals' (0/-1) levels span 0.10 eV, or 5% of HSE06's gap.", "states": [{"charge": 1, "method": "HSE06", "net_spin_μB": 0, "structure": "One H lies 0.76 Å inwards from a site of Se, with 3 Mo at 2.04 Å.", "Bader_charges_e": ["H -0.43"], "one_electron_levels_in_the_gap_eV": {"HSE06": ["1.24 (×2): empty, 64% on Mo, 28% on Se, 8% on H"], "r²SCAN+rVV10 with spin–orbit coupling": ["0.70 (×4): empty"]}, "charge_correction_eV": 0.71, "nearest_atoms": ["H 0.00 0.00 0.82", "Mo 0.00 -1.82 -0.10", "Mo -1.57 0.91 -0.10", "Mo 1.57 0.91 -0.10", "Se 0.00 0.00 -1.82", "Se 1.59 -2.76 1.59", "Se 3.19 0.00 1.59", "Se -1.60 2.76 1.59", "Se 1.60 2.76 1.59", "Se -3.19 0.00 1.59", "Se -1.59 -2.76 1.59", "Mo -3.23 -1.87 -0.06", "Mo 0.00 3.74 -0.06", "Mo 3.24 -1.87 -0.06"]}, {"charge": 0, "method": "HSE06", "net_spin_μB": 1, "structure": "One H lies 0.71 Å inwards and 0.36 Å sideways from a site of Se, with 2 Mo at 1.91 Å. From it, that site's other neighbours are 1 Mo at 2.49 Å.", "largest_moments_μB": ["Mo 0.82", "Mo 0.07", "Mo 0.06"], "Bader_charges_e": ["H -0.40"], "one_electron_levels_in_the_gap_eV": {"HSE06": ["0.29: up, filled, 63% on Mo, 31% on Se, 6% on H", "1.48: up, empty, 67% on Mo, 25% on Se, 8% on H", "1.59: down, empty, 67% on Mo, 25% on Se, 8% on H", "1.79: down, empty, 64% on Mo, 31% on Se, 6% on H"], "r²SCAN+rVV10 with spin–orbit coupling": ["0.44: filled", "0.93: empty", "1.08: empty", "1.22: empty"]}, "nearest_atoms": ["H 0.00 0.00 0.87", "Mo 1.29 1.04 -0.10", "Mo -0.25 -1.63 -0.10", "Mo -1.96 1.13 -0.18", "Se -0.32 0.19 -1.82", "Se 1.31 -2.59 1.60", "Se 2.90 0.16 1.60", "Se 1.28 2.92 1.58", "Se -1.89 -2.57 1.58", "Se -1.93 2.94 1.57", "Se -3.51 0.20 1.57", "Mo 2.95 -1.70 -0.06"]}, {"charge": -1, "method": "HSE06", "net_spin_μB": 2, "structure": "One H lies 0.85 Å inwards from a site of Se, with 3 Mo at 2.04 Å.", "largest_moments_μB": ["Mo 0.72", "Mo 0.71", "Mo 0.70", "Mo -0.12", "Mo -0.12", "Mo -0.12"], "Bader_charges_e": ["H -0.40"], "one_electron_levels_in_the_gap_eV": {"HSE06": ["0.61 (×2): up, filled, 64% on Mo, 28% on Se, 8% on H"], "r²SCAN+rVV10 with spin–orbit coupling": ["0.67: filled", "0.71: filled"]}, "charge_correction_eV": 0.73, "nearest_atoms": ["H 0.00 0.00 0.71", "Mo 1.59 0.92 -0.16", "Mo -0.01 -1.84 -0.16", "Mo -1.61 0.92 -0.16", "Se -0.01 0.00 -1.87", "Se -1.60 2.75 1.57", "Se 1.58 -2.76 1.57", "Se 3.17 0.00 1.57", "Se -3.19 0.00 1.57", "Se 1.58 2.76 1.57", "Se -1.60 -2.76 1.57", "Mo 3.26 -1.89 -0.06", "Mo -0.01 3.78 -0.07", "Mo -3.28 -1.89 -0.07"], "next_states_found": [{"higher_by_eV": {"HSE06": 0.14}, "net_spin_μB": 0, "structure": "One H lies 0.77 Å inwards and 0.40 Å sideways from a site of Se, with 2 Mo at 1.91 and 1.93 Å. From it, that site's other neighbours are 1 Mo at 2.50 Å. Its moments are opposed (a broken-symmetry state), so this isn't a true gap between multiplets."}, {"higher_by_eV": {"HSE06": 0.34}, "net_spin_μB": 0, "structure": "One H lies 0.81 Å inwards and 0.29 Å sideways from a site of Se, with 3 Mo at 1.86 and 2.14 (×2) Å. Of the host's atoms, these have drawn together: Mo–Mo from 3.28 to 2.93 Å."}]}], "lowest_neutral_shapes_of_the_search": [{"method": "r²SCAN+rVV10, roughly, in the small cell", "above_the_lowest_eV": 0.0, "net_spin_μB": 1, "structure": "One H lies 0.75 Å inwards and 0.22 Å sideways from a site of Se, with 2 Mo at 1.94 Å. From it, that site's other neighbours are 1 Mo at 2.35 Å."}, {"method": "r²SCAN+rVV10, roughly, in the small cell", "above_the_lowest_eV": 0.0, "net_spin_μB": 1, "structure": "One H lies 0.80 Å inwards from a site of Se, with 3 Mo at 2.01, 2.04 and 2.09 Å."}], "run_times": ["r²SCAN+rVV10 single point in our DFT code (48 atoms): 16 s on 4 vCPUs (AMD EPYC).", "r²SCAN+rVV10 rough relaxations of the search, up to eight in turn, in our DFT code, 21 runs (48 atoms): 39 to 2,309 s each on 4 vCPUs (AMD EPYC, Intel Xeon).", "relaxations with a learned potential, and not DFT (48 atoms): 19 s on one shared H100.", "relaxations with the learned potential PET-MAD, and not DFT (48 atoms): 132 s on 16 vCPUs (AMD EPYC).", "r²SCAN+rVV10 single point in our DFT code, 6 runs (108 atoms): 47 to 199 s each on 16 vCPUs (AMD EPYC).", "r²SCAN+rVV10 relaxation in our DFT code, 12 runs (108 atoms): 78 to 592 s each on 16 vCPUs (AMD EPYC, Intel Xeon).", "HSE06 single point in our DFT code (108 atoms): 20 s on one H200.", "HSE06 relaxation in our DFT code, 7 runs (108 atoms): 14 to 34 s each on one H100.", "HSE06 relaxation in our DFT code, 6 runs (108 atoms): 23 to 54 s each on one H200.", "HSE06 search for a lower electronic state in our DFT code, 4 runs (108 atoms): 66 to 100 s each on one H100.", "r²SCAN+rVV10 search for a lower electronic state in our DFT code, 5 runs (108 atoms): 414 to 1,014 s each on 16 vCPUs (AMD EPYC).", "screened hybrid single point in our DFT code (108 atoms): 43 s on one H200.", "screened hybrid single point with a search for a lower electronic state in our DFT code, 2 runs (108 atoms): 61 to 142 s each on one H100.", "rev-vdW-DF2 single point in our DFT code (108 atoms): 37 s on 16 vCPUs (AMD EPYC).", "rev-vdW-DF2 relaxation with a search for a lower electronic state in our DFT code, 4 runs (108 atoms): 88 to 380 s each on 16 vCPUs (AMD EPYC, Intel Xeon).", "r²SCAN+rVV10 spin–orbit single point in our DFT code (108 atoms): 20 s on one H200.", "r²SCAN+rVV10 spin–orbit single point with a search for a lower electronic state in our DFT code, 2 runs (108 atoms): 23 to 55 s each on one H100.", "r²SCAN+rVV10 spin–orbit single point with a search for a lower electronic state in our DFT code, 2 runs (108 atoms): 55 to 56 s each on one H200.", "screened hybrid single point with a search for a lower electronic state in our DFT code, 2 runs (108 atoms): 132 to 187 s each on one H200.", "HSE06 search for a lower electronic state in our DFT code (108 atoms): 94 s on one H200."]}